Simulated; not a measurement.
{"formula": "AgPtAuF6", "space_group": "P-31c", "property": "relaxed structure and formation energy", "method": {"name": "r²SCAN", "program": "dft", "known_error": "On oxides and halides in our tests, it missed measured formation enthalpies by 0.07 eV per atom and volumes by 1% on average. Its competing phases and elements may have used any of our builds. Put on one zero, their energies agreed within 0.13 meV per atom in nine of ten, but about one magnetic run in fifty ended in another state."}, "notes": ["A learned potential took the relaxation's first steps, and DFT finished it. No distortion of lower symmetry was looked for, except any that an order of spins or orbitals brings, so the crystal may be unstable against one.", "The values with spin–orbit coupling rest on a further run, with no atom moved. All the others leave it out.", "The hull is built from a list of measured and predicted phases of these elements, in the same method. Most of those were relaxed by a learned potential and then loosely by DFT, which in a few left the potential's cell as it was.", "In our tests the cohesive energies of 22 transition metals missed by 0.4 eV per atom on average, and a compound carries its elements' errors in proportion.", "Through its 6 F, Ag shares edges with 3 Pt, and corners with 6 Au. Through its 6 F, Pt shares edges with 3 Ag, and corners with 6 Au. Through its 6 F, Au shares corners with 6 Ag and 6 Pt.", "The formation energy is relative to fcc Ag, fcc Pt, fcc Au and F₂ molecules.", "Our list of phases has no other structure of this formula, so none was compared.", "r²SCAN puts Cu's and Ag's filled d levels too high, so such a compound's gap is typically 1 to 2 eV too narrow, and can close.", "With spin–orbit coupling a gap in r²SCAN is usually too narrow, so it needn't be nearer the real one than the gap without."], "structure": {"cell": {"a": 6.089, "c": 8.23}, "sites": [["Ag", "2c", "1/3", "2/3", 0.25], ["Pt", "2d", "2/3", "1/3", 0.25], ["Au", "2b", 0, 0, 0], ["F", "12i", 0.0604, 0.3932, 0.6245]], "relaxed_in": "r²SCAN", "before_relaxation": {"source": "a calculated one from the Alexandria database", "space_group": "P-31c", "cell": {"a": 6.107, "c": 8.84}, "sites": [["Ag", "2c", "1/3", "2/3", 0.25], ["Pt", "2d", "2/3", "1/3", 0.25], ["Au", "2b", 0, 0, 0], ["F", "12i", 0.0584, 0.3906, 0.6288]]}}, "values": {"formation_energy_eV_per_atom": -1.221, "energy_above_hull_meV_per_atom": 93, "cohesive_energy_eV_per_atom": 3.14, "band_gap_eV": 1.27, "gap_is_direct": true, "least_direct_gap_eV": 1.27, "density_g_per_cm3": 7.72, "volume_Å3_per_atom": 14.68, "magnetic_order": "none", "formation_energy_with_spin_orbit_eV_per_atom": -1.221, "band_gap_with_spin_orbit_eV": 0.97, "least_direct_gap_with_spin_orbit_eV": 0.97, "dimensions_of_bonding": 3, "is_polar": false, "nearest_neighbours_Å": {"Pt–F": 1.96, "Ag–F": 2.46, "Au–F": 2.46}, "neighbours": {"Ag": "6 F at 2.46 Å", "Pt": "6 F at 1.96 Å [PtF₆ octahedron, angles 85 to 95°]", "Au": "6 F at 2.46 Å", "F": "1 Pt at 1.96 Å, 1 Au at 2.46 Å and 1 Ag at 2.46 Å"}, "shortest_distances_of_other_pairs_Å": {"Ag–Pt": 3.52}, "lowest_mixture_of_other_formulas": [{"formula": "AgPtF6", "space_group": "P-1", "share_of_atoms": 0.889, "formation_energy_eV_per_atom": -1.478, "structure_is_from": "the Materials Project"}, {"formula": "Au", "share_of_atoms": 0.111}], "energy_above_that_mixture_meV_per_atom": 93}, "notes_on_the_results": {"notes": ["No moments survive from a start with parallel spins.", "The band gap is direct, at Γ."]}, "run_times": {"relaxation_and_ground_state": ["The learned potential PET-MAD, first guess at the structure, which DFT may not use (18 atoms): 13 s on 4 vCPUs (AMD EPYC).", "r²SCAN single point, 2 runs (18 atoms): 6 s (24 k-points) and 13 s (48 k-points, spin-polarised) on 4 vCPUs (AMD EPYC).", "r²SCAN relaxation (18 atoms, 48 k-points, 9 steps): 20 s on 4 vCPUs (AMD EPYC).", "r²SCAN relaxation (18 atoms, 180 k-points, 2 steps): 10 s on 16 vCPUs (AMD EPYC).", "r²SCAN single point with band energies (18 atoms, 48 k-points, bands at 50 k-points): 8 s on 16 vCPUs (AMD EPYC).", "r²SCAN single point with band energies (18 atoms, 48 k-points, bands at 3 k-points): 9 s on 4 vCPUs (AMD EPYC).", "r²SCAN+SOC single point with band energies, 2 runs (18 atoms, 24 k-points): 11 s (bands at 10 k-points) and 15 s (with a search for the band edges over many further k-points) on 16 vCPUs (AMD EPYC).", "Together these used 16 vCPU-minutes."]}}